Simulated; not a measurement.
{"formula": "Mn2Ru3Al", "space_group": "Cmmm", "property": "magnetic ground state among collinear orders", "method": {"name": "r²SCAN", "program": "dft", "known_error": "On metals of V to Ni other than oxides and halides in our tests, it told rightly whether a magnet has a net moment or is an antiferromagnet in 82 of 96, made strong magnets' net moments 14% too large on average, and gave moments to 13 of 22 that have no magnetic order. Its competing phases and elements may have used any of our builds. Put on one zero, their energies agreed within 0.13 meV per atom in nine of ten, but about one magnetic run in fifty ended in another state."}, "notes": ["The moments are spins alone, and a site's is that within a sphere whose radius is about 0.4 of its atom's shortest bond.", "A label such as Ru1 counts that element's sites, in the structure's order.", "Plain r²SCAN's moments in the antiferromagnetic metals that we tested were about right where the measured ones are large, but 1 to 2 μB too high where those are about 2 μB or less. Plain r²SCAN also gives moments, small or large, to many metals that have no magnetic order.", "r²SCAN's large moments on Mn made several metals' volumes over 5% too large in our tests."], "caution": "Some of these results are doubtful; see the notes after them.", "values": {"magnetic_order": "antiferromagnetic", "kind_of_order_is_decided_in_this_method": true, "net_moment_μB_per_formula_unit": 0.0, "site_moments_μB": {"Mn": [3.34, -3.34], "Ru1": [0.19, -0.19], "Ru2": [0.06, -0.06]}, "list_of_orders": [{"order": "the ground state's order (spins opposed in half of the Mn–Mn pairs at 2.99 Å and 4/7 at 4.23 Å)", "energy_meV_per_magnetic_atom": -23}, {"order": "parallel spins", "energy_meV_per_magnetic_atom": 0}, {"order": "spins opposed in 3/4 of the Mn–Mn pairs at 2.99 Å and 5/7 at 4.23 Å", "energy_meV_per_magnetic_atom": 5.0}, {"order": "spins opposed in half of the Mn–Mn pairs at 2.99 Å and 5/7 at 4.23 Å", "energy_meV_per_magnetic_atom": 46}, {"order": "spins opposed in all of the Mn–Mn pairs at 2.99 Å and 1/7 at 4.23 Å", "energy_meV_per_magnetic_atom": 135}]}, "structure": {"cell": {"a": 4.211, "b": 12.619, "c": 3.004}, "sites": [["Mn", "4i", 0, 0.3327, 0], ["Ru", "2c", 0.5, 0, 0.5], ["Ru", "4j", 0, 0.1671, 0.5], ["Al", "2a", 0, 0, 0]], "relaxed_in": "r²SCAN", "starting_structure": "a calculated one from the Alexandria database"}, "ground_state": {"method": "r²SCAN", "program": "dft", "energy_above_hull_meV_per_atom": 23}, "notes_on_the_results": {"notes": ["By their coarse meshes of k-points, the list's energies can be several meV off.", "Spins are opposed in all of the Mn–Mn pairs at 2.97 Å and in none at 3.00 Å. The spins form alternating (100) layers, 2.1 Å apart.", "This is the lowest state found from 13 collinear starts. The list's distances and energies, per Mn, are from rougher runs with fewer k-points, on the structure relaxed from parallel spins. With the two compared states relaxed and with the full k-points, this state lies 24 meV per Mn below parallel spins. The list leaves out further states, from +48 up."]}}